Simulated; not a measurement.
{"formula": "SrMn3(P2O7)2", "space_group": "P2_1/c", "property": "a calculation that gave no result", "of": {"calculation": "magnetocrystalline anisotropy", "settings": {"functional": "r2SCAN", "self-consistent": false}}, "method": {"name": "magnetocrystalline anisotropy, for the crystal as relaxed in r²SCAN+U (U = 1.7 eV on Mn)", "program": "dft"}, "notes": ["The remaining notes are on the crystal's structure and ground state.", "In our tests on oxides of divalent Mn or Ni, the gap in r²SCAN with a U was mostly too narrow, by up to 1.8 eV.", "r²SCAN+U can choose the wrong magnetic order, or give one to a crystal that really has none."], "caution": "The crystal's structure or ground state is in some doubt; see the notes after the results.", "structure": {"cell": {"a": 7.69, "b": 7.819, "c": 9.662, "beta": 111.68}, "sites": [["Sr", "2a", 0, 0, 0], ["Mn", "2b", 0.5, 0, 0], ["Mn", "4e", 0.3078, 0.1201, 0.4668], ["P", "4e", 0.106, 0.061, 0.7044], ["P", "4e", 0.3803, 0.7044, 0.1925], ["O", "4e", 0.0889, 0.5212, 0.8], ["O", "4e", 0.1213, 0.1833, 0.5884], ["O", "4e", 0.1819, 0.6227, 0.1776], ["O", "4e", 0.2298, 0.117, 0.864], ["O", "4e", 0.3309, 0.8735, 0.1113], ["O", "4e", 0.4666, 0.5815, 0.1132], ["O", "4e", 0.4907, 0.7143, 0.359]], "relaxed_in": "r²SCAN+U (U = 1.7 eV on Mn)", "starting_structure": "a measured one from the Crystallography Open Database"}, "ground_state": {"method": "r²SCAN+U", "program": "dft", "energy_above_hull_meV_per_atom": 0, "magnetic_order": "ferrimagnetic", "kind_of_order_is_decided_in_this_method": false}, "notes_on_the_results": {"notes": ["The anisotropy is not settled, since the spins' response to spin–orbit coupling comes out unstable. An unstable response may be the method's fault, or the calculated collinear order may be no minimum.", "The remaining notes are on the crystal's structure and ground state.", "The magnetic order is undecided, since the lowest states are too close to rank with confidence.", "The gap depends on the order: in r²SCAN+U and on the same k-points, another state, with opposed spins and no net moment, has a gap that is 0.10 eV wider."]}, "run_times": {"this_calculation": ["r²SCAN single point with force-theorem magnetic anisotropy, stopped by an error, 3 runs (44 atoms, 3×3×3 k-mesh, spin-polarised): 97 s to 2.5 min each on 16 vCPUs (AMD EPYC), summing to 5.8 min."]}}